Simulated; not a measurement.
{"formula": "BaNd2FeS5", "space_group": "I4/mcm", "property": "relaxed structure and formation energy", "method": {"name": "r²SCAN", "program": "our DFT code", "known_error": "On compounds of trivalent lanthanides with 4f in the core in our tests, it missed measured volumes by 1.5% and five formation enthalpies by 0.1 eV per atom on average. Its competing phases and elements may have used any of our builds. Put on one zero, their energies agreed within 0.13 meV per atom in nine of ten, but about one magnetic run in fifty ended in another state."}, "notes": ["A learned potential took the relaxation's first steps, and DFT finished it. No distortion of lower symmetry was looked for, except any that an order of spins or orbitals brings, so the crystal may be unstable against one.", "The hull is built from a list of measured and predicted phases of these elements, in the same method. Most of those were relaxed by a learned potential and then loosely by DFT, which in a few left the potential's cell as it was.", "A label such as S1 counts that element's sites, in the structure's order.", "Our list of phases has no other structure of this formula, so none was compared.", "Nd is calculated as trivalent, with its 4f electrons held in the core, so their moment and levels are left out. Its PAW file is pslibrary's, regenerated with an added f projector that was set by agreement with VASP.", "Holding 4f in the core leaves false steps in formation energy from one lanthanide to the next. The energy above the hull mostly cancels these steps. A frozen 4f shell overstates the lanthanides' contraction. In our r²SCAN tests against measured cells, insulators' volumes were typically 2% too large with Pr or Nd and 1 to 2% too small with Dy to Tm, against 0.5% too large with Y, La or Lu.", "Its gap is called direct or indirect in the zone of the magnetic cell, which is twice as large as the crystal's primitive cell and folds its bands.", "r²SCAN can choose the wrong magnetic order, or give one to a crystal that really has none."], "caution": "Some of these results are doubtful; see the notes after them.", "values": {"formation_energy_eV_per_atom": -2.006, "energy_above_hull_meV_per_atom": 17, "band_gap_eV": 0.22, "gap_is_direct": true, "least_direct_gap_eV": 0.22, "density_g_per_cm3": 5.07, "volume_Å3_per_atom": 23.34, "magnetic_order_without_4f_moments": "antiferromagnetic", "kind_of_order_is_decided_in_this_method": true, "net_moment_without_4f_moments_μB_per_formula_unit": 0.0, "dimensions_of_bonding": 3, "is_polar": false, "nearest_neighbours_Å": {"Fe–S": 2.26, "Nd–S": 2.8, "Ba–S": 3.37}, "neighbours": {"Ba": "10 S (2 at 3.37 and 8 at 3.38 Å)", "Nd": "8 S (2 at 2.80, 2 at 2.96 and 4 at 3.06 Å) and 1 Nd at 3.61 Å", "Fe": "4 S at 2.26 Å [FeS₄ tetrahedron, angles 94 to 118°]", "S1": "4 Nd at 2.96 Å and 2 Ba at 3.37 Å", "S2": "1 Fe at 2.26 Å, 3 Nd (1 at 2.80 and 2 at 3.06 Å) and 2 Ba at 3.38 Å"}, "shortest_distances_of_other_pairs_Å": {"Nd–Fe": 3.83, "Ba–Fe": 3.94}, "lowest_mixture_of_other_formulas": [{"formula": "BaNd2S4", "space_group": "Pnma", "share_of_atoms": 0.389, "formation_energy_eV_per_atom": -2.434, "structure_is_from": "the Materials Project"}, {"formula": "BaFe2S3", "space_group": "Amm2", "share_of_atoms": 0.333, "formation_energy_eV_per_atom": -1.238, "structure_is_from": "the Materials Project"}, {"formula": "Nd2S3", "space_group": "Pnma", "share_of_atoms": 0.278, "formation_energy_eV_per_atom": -2.39, "structure_is_from": "the Materials Project"}], "energy_above_that_mixture_meV_per_atom": 17}, "structure": {"cell": {"a": 7.89, "c": 13.5}, "sites": [["Ba", "4a", 0, 0, 0.25], ["Nd", "8h", 0.1619, 0.6619, 0], ["Fe", "4b", 0, 0.5, 0.25], ["S", "4c", 0, 0, 0], ["S", "16l", 0.1484, 0.6484, 0.3643]], "relaxed_in": "r²SCAN", "before_relaxation": {"source": "a calculated one from the Materials Project", "space_group": "I4/mcm", "cell": {"a": 7.898, "c": 13.515}, "sites": [["Ba", "4a", 0, 0, 0.25], ["Nd", "8h", 0.1619, 0.6619, 0], ["Fe", "4b", 0, 0.5, 0.25], ["S", "4c", 0, 0, 0], ["S", "16l", 0.1477, 0.6477, 0.3646]]}}, "notes_on_the_results": {"notes": ["Through its 10 S, Ba shares faces with 8 Nd, edges with 4 Ba and 4 Fe, and corners with 2 Ba and 8 Nd. Through its 8 S, Nd shares faces with 4 Ba and 5 Nd, edges with 2 Fe, and corners with 4 Ba, 2 Nd and 2 Fe. Through its 4 S, Fe shares edges with 4 Ba and 4 Nd, and corners with 4 Nd.", "The formation energy is relative to bcc Ba, double hcp Nd, ferromagnetic bcc Fe and orthorhombic S₈.", "The relaxed crystal is itself among the listed phases, one from the Materials Project, and the Materials Project or the COD lists a sample in its space group.", "Calculated moments can open a gap as narrow as this crystal's in one that is really a metal, as r²SCAN's do in TaSe₂, though a real gap may also be wider."]}, "run_times": {"relaxation_and_ground_state": ["The learned potential PET-OMat, first guess at the structure, which DFT may not use (18 atoms): 7 s on 4 vCPUs (Intel Xeon).", "Our DFT code, r²SCAN single point, 2 runs (18 atoms): 13 s (5×5×5 k-mesh, light settings) and 15 s (3×3×3 k-mesh, spin-polarised) on 4 vCPUs (AMD EPYC).", "Our DFT code, r²SCAN single point, 13 runs (spin-polarised): from 9 s (18 atoms, 5×5×5 k-mesh, light settings) to 2.4 min (36 atoms, 64 k-points, light settings) on 16 vCPUs (AMD EPYC), summing to 8.6 min.", "Our DFT code, r²SCAN relaxation, 2 runs (spin-polarised): 22 s (18 atoms, 5×5×5 k-mesh, 5 steps) and 58 s (36 atoms, 32 k-points, 6 steps) on 16 vCPUs (AMD EPYC).", "Our DFT code, r²SCAN single point with band energies, 2 runs (36 atoms, 128 k-points, spin-polarised): 55 s (bands at 18 k-points) and 72 s (bands at 32 k-points) on 16 vCPUs (AMD EPYC).", "Together these used 3.3 vCPU-hours."]}}